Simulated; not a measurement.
{"formula": "Ca3Ni4Si2", "space_group": "C2/m", "property": "electric field gradients and quadrupole couplings", "method": {"name": "r²SCAN", "program": "our DFT code", "known_error": "In our tests on 74 crystals, 83 quadrupole couplings of various elements lay typically 10% from the measured ones, and within 25% four times in five, though small ones can be far off."}, "notes": ["The gradients are for atoms at rest. Vzz is the tensor's principal value of largest size. A coupling is the size of eQVzz/h, for the isotope's tabulated quadrupole moment Q (Stone, IAEA, INDC(NDS)-0833, 2021). A site's number counts its element's sites in the structure's order."], "caution": "Some of these results are doubtful; see the notes after them.", "structure": {"cell": {"a": 10.245, "b": 3.961, "c": 8.055, "beta": 103.2}, "sites": [["Ca", "2a", 0, 0, 0], ["Ca", "4i", 0.3808, 0, 0.6158], ["Ni", "4i", 0.0968, 0, 0.6463], ["Ni", "4i", 0.2606, 0, 0.916], ["Si", "4i", 0.3186, 0, 0.2133]], "relaxed_in": "r²SCAN", "starting_structure": "a calculated one from the Alexandria database"}, "values": {"sites": {"Ca1": {"Vzz_1e21_V_per_m2": -4.16, "asymmetry": 0.51, "Vzz_axis": "towards a neighbouring Ni", "isotope": "43Ca", "quadrupole_coupling_size_MHz": 4.11, "highest_NQR_line_MHz": 0.856}, "Ca2": {"Vzz_1e21_V_per_m2": -2.95, "asymmetry": 0.67, "Vzz_axis": "at 53° to its shortest bond (to Ni)", "isotope": "43Ca", "quadrupole_coupling_size_MHz": 2.91, "highest_NQR_line_MHz": 0.593}, "Ni1": {"Vzz_1e21_V_per_m2": -5.52, "asymmetry": 0.65, "isotope": "61Ni", "quadrupole_coupling_size_MHz": 21.6, "highest_NQR_line_MHz": 11.5}, "Ni2": {"Vzz_1e21_V_per_m2": 4.7, "asymmetry": 0.21, "isotope": "61Ni", "quadrupole_coupling_size_MHz": 18.4, "highest_NQR_line_MHz": 9.28}, "Si": {"Vzz_1e21_V_per_m2": 4.89, "asymmetry": 0.24}}}, "ground_state": {"method": "r²SCAN", "program": "our DFT code", "energy_above_hull_meV_per_atom": 3, "magnetic_order": "none"}, "notes_on_the_results": {"notes": ["The gradient at Ni1 and Ni2 is less sure than the known error says. In our repeats of gradients over 0.3 × 10²¹ V/m² that passed our other checks, our DFT code's and VASP's sizes differed by over a quarter at 17 of 48 sites of Ni and 12 of 44 of Ir, against 4% of all others.", "At Ni1, Ni2 and Si, a coarser mesh of k-points may change the gradient by up to a quarter, or by 0.04 × 10²¹ V/m² where it is small."]}, "run_times": {"this_property": ["Our DFT code, r²SCAN single point with electric field gradients, 2 runs (9 atoms): 22 s (1,280 k-points) and 44 s (2,880 k-points) on 16 vCPUs (AMD EPYC)."]}}